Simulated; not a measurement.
{"title": "In in place of Si, by its depth in H-covered Si(001)-2×1, strained by −3.0% in its plane", "sort": "surface segregation", "process": "epitaxy on Si from the vapour, or its doping, pretreatment or contamination", "equation": "In (deep) + Si (shallow) → In (shallow) + Si (deep)", "surface": "H-covered Si(001)-2×1, strained by −3.0% in its plane: rows of dimers, eight to a cell. Each dangling bond bears H.", "series": [{"series": "surface segregation, as the dopant changes (crystal: Si; face: (001)-2×1; cover: H; strain: strained by −3.0% in its plane)", "what_changes": "the dopant", "here": "In"}, {"series": "surface segregation, as the strain changes (dopant: In; crystal: Si; face: (001)-2×1; cover: H)", "what_changes": "the strain", "here": "strained by −3.0% in its plane"}, {"series": "surface segregation, as the cover changes (dopant: In; crystal: Si; face: (001)-2×1; strain: strained by −3.0% in its plane)", "what_changes": "the cover", "here": "H"}], "method": {"slab": "The slab has 14 atomic layers, and was built, before its strain, at the bulk's r²SCAN+rVV10 lattice constants. Its lowest two layers are held, as is the underside's ending of H. The top's reconstruction and cover were chosen, and weren't tested against others. The dopant was relaxed from the lattice's sites. No other form, such as an interstitial, was searched for. For this record DFT relaxed all but the 64 held atoms of the slab's 272 (InSi₂₂₃H₄₈), in a periodic cell of 14.91 by 14.91 Å at 90° (2.22 nm²) that is 32.5 Å high. Any DFT that went into making the slab beforehand, as for its lattice constants, was done in our DFT code, another plane-wave PAW code.", "dft": "Plane-wave PAW DFT in VASP 6.6.1, with a cutoff of 500 eV, the single k-point (0.25, 0.25), Gaussian smearing of 0.02 eV and a dipole correction. Each gas is one molecule in a box, at the same cutoff. The PAW datasets are VASP's H_GW, In_d and Si, whose projectors are applied in real space on slabs. Structures were converged on r²SCAN+rVV10's own forces, to 0.03 eV/Å unless a doubt says otherwise, by our optimiser, in which a learned potential only chooses the next point. Each energy is then a single point from a fresh start, with its total moment held at a whole number. Where a closed shell on a slab had orbitals that polarise easily, or a narrow gap, a start with opposed moments was tried too, and a triplet if that won, if the gap was narrow or, in r²SCAN+rVV10, if one atom had filled and empty levels close together. A molecule with a small gap was tried at other total moments. Other methods began from r²SCAN+rVV10's moments, and on a slab kept an open shell's total. The lowest state is given, and that search can miss a lower one. The values in HSE06-D3(BJ), rev-vdW-DF2 and RPBE are such single points on r²SCAN+rVV10's structures, and not those methods' own minima or saddles. RPBE has no dispersion term, so can put a state that dispersion binds, as it does a large adsorbed molecule, far too high. Short launches in RPBE start each run, seed its spins, and print the charges of r²SCAN+rVV10's orbitals, which they then hold still. Their energies and forces, of which VASP can warn, aren't used.", "search": "Each slab was relaxed by DFT from the built lattice, with no search for rebuilt forms, so a lower form may exist."}, "known_errors": ["This sort of step missed our check against measurements. Against 6 measured segregation enthalpies on Si(001) and Ge(001), r²SCAN+rVV10 was off by 0.29 eV on average (53% of their mean size), and too low in 4. On the same structures the error was 0.30 eV (53%) in HSE06-D3(BJ), 0.26 eV (47%) in rev-vdW-DF2, 0.28 eV (51%) in RPBE. Of 9 differences over 0.3 eV between those cases, r²SCAN+rVV10 had the right sign in 8, and was off by 0.39 eV (72%) on average. The references are all one laboratory's, from growth that may not have reached equilibrium, and no compound was checked. These checks, and any counts of repeated searches, are from calculations in our DFT code, another code. On our DFT code's structures for 81 cases, VASP's barriers and energies differed from that code's by a mean 0.016 eV in r²SCAN+rVV10 (1.4% of their mean size), by 0.009 eV or less in HSE06-D3(BJ) and RPBE (under 1%), and by 0.031 eV in rev-vdW-DF2 (3%). In the 38 quickest of 64 cases that were repeated whole, r²SCAN+rVV10's values differed by a median 0.013 eV (1%). But three of those searches ended with another path or site, and had values up to fourfold, or 1.5 eV, apart.", "In our DFT code, a finer k-mesh moved barriers and reaction energies by under 0.01 eV on average (under 1%), and by 0.17 eV at most.", "Segregation energies can depend more on the k-mesh than that average, where the dopant gives a carrier. A dopant can also give its carrier to the surface's own states, and its energy then needn't have levelled off by the deep reference's layer. Those tests were in our DFT code.", "Energies are electronic ones, extrapolated to no smearing, with no zero-point, thermal or entropy terms and no spin–orbit coupling. They hold for this slab and coverage, and the slab's size wasn't varied for this case."], "values": [{"quantity": "segregation energy to the top atomic layer", "definition": "The neutral slab's energy with the In atom there, less that with it in the ninth atomic layer, so it's negative where the shallower site is favoured. There is one In atom to 222 Å² of the face, so neither state is the dilute bulk's. In a covered site the In atom starts bonded to that site's H.", "eV": {"r²SCAN+rVV10": -0.55, "HSE06-D3(BJ)": null, "rev-vdW-DF2": -0.58, "RPBE": -0.63}, "agreement": "The slab's 2 methods with dispersion agree on the sign, and span 0.03 eV, or 5% of r²SCAN+rVV10's value. RPBE, without dispersion, has the same sign as r²SCAN+rVV10."}, {"quantity": "segregation energy to the second atomic layer", "definition": "As for the value before, at this site.", "eV": {"r²SCAN+rVV10": -0.23, "HSE06-D3(BJ)": null, "rev-vdW-DF2": -0.25, "RPBE": -0.24}, "agreement": "The slab's 2 methods with dispersion agree on the sign, and span 0.02 eV, or 9% of r²SCAN+rVV10's value. RPBE, without dispersion, has the same sign as r²SCAN+rVV10."}, {"quantity": "segregation energy to the third atomic layer (between the dimer rows)", "definition": "As for the value before, at this site.", "eV": {"r²SCAN+rVV10": -0.39, "HSE06-D3(BJ)": null, "rev-vdW-DF2": -0.37, "RPBE": -0.39}, "agreement": "The slab's 2 methods with dispersion agree on the sign, and span 0.02 eV, or 5% of r²SCAN+rVV10's value. RPBE, without dispersion, has the same sign as r²SCAN+rVV10."}, {"quantity": "segregation energy to the third atomic layer (under a dimer row)", "definition": "As for the value before, at this site.", "eV": {"r²SCAN+rVV10": 0.03, "HSE06-D3(BJ)": null, "rev-vdW-DF2": 0.02, "RPBE": 0.0}, "agreement": "The slab's 2 methods with dispersion agree on the sign, and span 0.01 eV."}, {"quantity": "segregation energy to the fourth atomic layer (between the dimer rows)", "definition": "As for the value before, at this site.", "eV": {"r²SCAN+rVV10": -0.27, "HSE06-D3(BJ)": null, "rev-vdW-DF2": -0.25, "RPBE": -0.27}, "agreement": "The slab's 2 methods with dispersion agree on the sign, and span 0.02 eV, or 7% of r²SCAN+rVV10's value. RPBE, without dispersion, has the same sign as r²SCAN+rVV10."}, {"quantity": "segregation energy to the fourth atomic layer (under a dimer row)", "definition": "As for the value before, at this site.", "eV": {"r²SCAN+rVV10": 0.25, "HSE06-D3(BJ)": null, "rev-vdW-DF2": 0.22, "RPBE": 0.21}, "agreement": "The slab's 2 methods with dispersion agree on the sign, and span 0.03 eV, or 12% of r²SCAN+rVV10's value. RPBE, without dispersion, has the same sign as r²SCAN+rVV10."}, {"quantity": "segregation energy to the sixth atomic layer", "definition": "As for the value before, at this site.", "eV": {"r²SCAN+rVV10": -0.01, "HSE06-D3(BJ)": null, "rev-vdW-DF2": -0.02, "RPBE": -0.03}, "agreement": "The slab's 2 methods with dispersion agree on the sign, and span 0.01 eV."}, {"quantity": "segregation energy to the top atomic layer, with that site's H gone to the gas as ½ H₂", "definition": "The energy of the slab with a bare In atom in its top layer and of half a H₂ molecule, less that of the wholly covered slab with the In atom in the ninth atomic layer.", "eV": {"r²SCAN+rVV10": -0.52, "HSE06-D3(BJ)": null, "rev-vdW-DF2": -0.53, "RPBE": -0.61}, "agreement": "The slab's 2 methods with dispersion agree on the sign, and span 0.01 eV, or 2% of r²SCAN+rVV10's value. RPBE, without dispersion, has the same sign as r²SCAN+rVV10."}], "notes": ["HSE06-D3(BJ) gave no energy for the state “In in the sixth atomic layer” and the state “In in the ninth atomic layer”. Its calculation crashed, or ran out of time or memory.", "HSE06-D3(BJ)'s values, and any that build on them, are less sure for the state “In in the top atomic layer”, the state “In in the second atomic layer”, the state “In in the third atomic layer (between the dimer rows)”, the state “In in the third atomic layer (under a dimer row)”, the state “In in the fourth atomic layer (between the dimer rows)” and the state “In in the fourth atomic layer (under a dimer row)”, where r²SCAN+rVV10's gap is under 0.3 eV, since exact exchange on so few k-points can open a false gap.", "HSE06-D3(BJ)'s exact exchange is on VASP's coarser grid (PRECFOCK = Fast). "], "states": {"about": "All of these are r²SCAN+rVV10's, unless a key names another method. An atom's number is its place in the cell, and a bonded neighbour is any atom within about 1.3 times the sum of the covalent radii, which at a saddle can be a mere contact. An atom's moment is that within its Voronoi cell. A slab's gap and edges are those of the whole thin slab at its k-points, surface states and underside included, so they aren't the material's own. Those points omit Γ, so they can overstate even the slab's gap, and serve only to compare states. Where a molecule has no bound empty level, its LUMO is a state of its box. The dipole is the whole cell's, and is positive where its positive end is on top. Bader's charges are left out where their basins were doubtful, and on a slab with covalent bonds between like atoms, where their signs can mislead. Hirshfeld's are on another scale, and are usually several times smaller. ", "each": [{"state": "In in the top atomic layer", "formula": "InSi₂₂₃H₄₈", "forms_relaxed_by_dft": 1, "bonded_neighbours_Å": {"In11": "H271 1.72, Si12 2.61, Si23 2.65, Si27 2.66"}, "hirshfeld_charges_e": {"In11": 0.19}, "moments_muB": {"cell": 1.0, "Si27": 0.18, "Si23": 0.18}, "gap_eV": {"r²SCAN+rVV10": 0.3, "HSE06-D3(BJ)": 0.57}, "band_edges_from_the_vacuum_eV": {"r²SCAN+rVV10": {"highest_filled": -4.92, "lowest_empty": -4.63}, "HSE06-D3(BJ)": {"highest_filled": -5.14, "lowest_empty": -4.57}}, "dipole_e_Å": 0.12, "positions_Å": "In11 8.17 7.46 25.45; Si12 10.75 7.46 25.04; Si23 7.53 5.63 23.63; Si27 7.53 9.29 23.63; H271 7.36 7.47 26.96"}, {"state": "In in the second atomic layer", "formula": "InSi₂₂₃H₄₈", "forms_relaxed_by_dft": 1, "bonded_neighbours_Å": {"In23": "Si38 2.50, Si11 2.57, Si7 2.57, Si39 2.58"}, "hirshfeld_charges_e": {"In23": 0.1}, "moments_muB": {"cell": 1.0, "Si11": 0.16, "Si7": 0.15}, "gap_eV": {"r²SCAN+rVV10": 0.15, "HSE06-D3(BJ)": 0.35}, "band_edges_from_the_vacuum_eV": {"r²SCAN+rVV10": {"highest_filled": -4.83, "lowest_empty": -4.68}, "HSE06-D3(BJ)": {"highest_filled": -5.02, "lowest_empty": -4.67}}, "dipole_e_Å": 0.27, "positions_Å": "Si7 8.29 3.54 25.19; Si11 8.27 7.65 25.20; In23 7.39 5.60 23.93; Si38 5.46 5.60 22.34; Si39 9.29 5.58 22.17"}, {"state": "In in the third atomic layer (between the dimer rows)", "formula": "InSi₂₂₃H₄₈", "forms_relaxed_by_dft": 1, "bonded_neighbours_Å": {"In38": "Si22 2.49, Si23 2.49, Si54 2.58, Si58 2.58"}, "hirshfeld_charges_e": {"In38": 0.11}, "moments_muB": {"cell": 1.0, "Si58": 0.15, "Si54": 0.15}, "gap_eV": {"r²SCAN+rVV10": 0.22, "HSE06-D3(BJ)": 0.46}, "band_edges_from_the_vacuum_eV": {"r²SCAN+rVV10": {"highest_filled": -4.84, "lowest_empty": -4.62}, "HSE06-D3(BJ)": {"highest_filled": -5.08, "lowest_empty": -4.63}}, "dipole_e_Å": 0.17, "positions_Å": "Si22 3.49 5.59 23.89; Si23 7.70 5.60 23.88; In38 5.59 5.59 22.56; Si54 5.59 3.66 20.85; Si58 5.59 7.53 20.85"}, {"state": "In in the third atomic layer (under a dimer row)", "formula": "InSi₂₂₃H₄₈", "forms_relaxed_by_dft": 1, "bonded_neighbours_Å": {"In39": "Si23 2.54, Si24 2.54, Si55 2.54, Si59 2.54"}, "hirshfeld_charges_e": {"In39": 0.1}, "moments_muB": {"cell": 1.0, "Si59": 0.14, "Si55": 0.14, "In39": 0.11}, "gap_eV": {"r²SCAN+rVV10": 0.22, "HSE06-D3(BJ)": 0.47}, "band_edges_from_the_vacuum_eV": {"r²SCAN+rVV10": {"highest_filled": -4.9, "lowest_empty": -4.68}, "HSE06-D3(BJ)": {"highest_filled": -5.14, "lowest_empty": -4.67}}, "dipole_e_Å": 0.08, "positions_Å": "Si23 7.39 5.60 23.95; Si24 11.24 5.59 23.95; In39 9.32 5.59 22.30; Si55 9.32 3.65 20.66; Si59 9.32 7.53 20.66"}, {"state": "In in the fourth atomic layer (between the dimer rows)", "formula": "InSi₂₂₃H₄₈", "forms_relaxed_by_dft": 1, "bonded_neighbours_Å": {"In58": "Si75 2.50, Si74 2.50, Si38 2.56, Si42 2.56"}, "hirshfeld_charges_e": {"In58": 0.1}, "moments_muB": {"cell": 1.0, "Si38": 0.15, "Si42": 0.15}, "gap_eV": {"r²SCAN+rVV10": 0.13, "HSE06-D3(BJ)": 0.34}, "band_edges_from_the_vacuum_eV": {"r²SCAN+rVV10": {"highest_filled": -4.71, "lowest_empty": -4.58}, "HSE06-D3(BJ)": {"highest_filled": -4.93, "lowest_empty": -4.6}}, "dipole_e_Å": 0.33, "positions_Å": "Si38 5.60 5.48 22.61; Si42 5.59 9.44 22.61; In58 5.60 7.46 20.98; Si74 3.66 7.46 19.39; Si75 7.53 7.45 19.39"}, {"state": "In in the fourth atomic layer (under a dimer row)", "formula": "InSi₂₂₃H₄₈", "forms_relaxed_by_dft": 1, "bonded_neighbours_Å": {"In59": "Si75 2.47, Si76 2.47, Si43 2.52, Si39 2.52"}, "hirshfeld_charges_e": {"In59": 0.09}, "moments_muB": {"cell": 1.0, "Si39": 0.13, "Si43": 0.13}, "gap_eV": {"r²SCAN+rVV10": 0.12, "HSE06-D3(BJ)": 0.31}, "band_edges_from_the_vacuum_eV": {"r²SCAN+rVV10": {"highest_filled": -4.74, "lowest_empty": -4.62}, "HSE06-D3(BJ)": {"highest_filled": -4.94, "lowest_empty": -4.63}}, "dipole_e_Å": 0.23, "positions_Å": "Si39 9.35 5.48 22.32; Si43 9.29 9.43 22.32; In59 9.32 7.46 20.76; Si75 7.26 7.49 19.39; Si76 11.38 7.43 19.39"}, {"state": "In in the sixth atomic layer", "formula": "InSi₂₂₃H₄₈", "forms_relaxed_by_dft": 1, "bonded_neighbours_Å": {"In87": "Si102 2.50, Si103 2.50, Si71 2.51, Si75 2.51"}, "hirshfeld_charges_e": {"In87": 0.09}, "moments_muB": {"cell": 1.0}, "gap_eV": {"r²SCAN+rVV10": 0.11}, "band_edges_from_the_vacuum_eV": {"r²SCAN+rVV10": {"highest_filled": -4.7, "lowest_empty": -4.59}}, "dipole_e_Å": 0.26, "positions_Å": "Si71 7.43 3.61 19.65; Si75 7.36 7.58 19.64; In87 7.43 5.59 18.11; Si102 5.47 5.63 16.56; Si103 9.44 5.56 16.63"}, {"state": "In in the ninth atomic layer", "formula": "InSi₂₂₃H₄₈", "forms_relaxed_by_dft": 1, "bonded_neighbours_Å": {"In139": "Si122 2.49, Si123 2.49, Si151 2.51, Si155 2.52"}, "hirshfeld_charges_e": {"In139": 0.09}, "moments_muB": {"cell": 1.0, "Si155": 0.11}, "gap_eV": {"r²SCAN+rVV10": 0.12}, "band_edges_from_the_vacuum_eV": {"r²SCAN+rVV10": {"highest_filled": -4.7, "lowest_empty": -4.58}}, "dipole_e_Å": 0.24, "positions_Å": "Si122 5.46 7.50 15.44; Si123 9.46 7.43 15.49; In139 7.48 7.46 13.99; Si151 7.49 5.49 12.42; Si155 7.43 9.43 12.43"}, {"state": "In in the top atomic layer, without that site's H", "formula": "InSi₂₂₃H₄₇", "forms_relaxed_by_dft": 1, "bonded_neighbours_Å": {"In11": "Si27 2.51, Si23 2.51, Si12 2.58"}, "hirshfeld_charges_e": {"In11": 0.22}, "gap_eV": {"r²SCAN+rVV10": 1.04, "HSE06-D3(BJ)": 1.45}, "band_edges_from_the_vacuum_eV": {"r²SCAN+rVV10": {"highest_filled": -4.73, "lowest_empty": -3.69}, "HSE06-D3(BJ)": {"highest_filled": -4.93, "lowest_empty": -3.48}}, "dipole_e_Å": 0.38, "positions_Å": "In11 8.31 7.46 24.92; Si12 10.89 7.46 25.03; Si23 7.48 5.45 23.66; Si27 7.48 9.46 23.66"}, {"state": "H₂ in the gas", "formula": "H₂", "bonded_neighbours_Å": {"H1": "H2 0.74"}, "hirshfeld_charges_e": {"H1": 0.0}, "homo_lumo_gap_eV": {"r²SCAN+rVV10": 10.86, "HSE06-D3(BJ)": 11.46}}]}, "run_times": ["r²SCAN+rVV10 relaxation in VASP, with the learned potential PET-MAD choosing the steps, 9 runs (271 to 272 atoms): 2,603 to 19,319 s each on 32 vCPUs (AMD EPYC, Intel Xeon).", "r²SCAN+rVV10 single point in VASP, after a rough start in RPBE, 9 runs (271 to 272 atoms): 1,697 to 5,278 s each on 32 vCPUs (AMD EPYC, Intel Xeon).", "r²SCAN+rVV10 relaxation of a molecule in VASP, with the learned potential PET-MAD choosing the steps (2 atoms): 67 s on 8 vCPUs (AMD EPYC).", "r²SCAN+rVV10 single point of a molecule in VASP, after a rough start in RPBE (2 atoms): 107 s on 8 vCPUs (Intel Xeon).", "rev-vdW-DF2 single point in VASP, after a rough start in RPBE, 9 runs (271 to 272 atoms): 707 to 2,412 s each on 32 vCPUs (AMD EPYC, Intel Xeon).", "RPBE single point in VASP, after a rough start in RPBE, 9 runs (271 to 272 atoms): 370 to 1,523 s each on 32 vCPUs (AMD EPYC, Intel Xeon).", "HSE06-D3(BJ) single point in VASP, after a rough start in RPBE, 7 runs (271 to 272 atoms): 8,674 to 17,849 s each on 32 vCPUs (AMD EPYC, Intel Xeon).", "a single point in VASP, with no result as it passed its time limit, 4 runs: 54,004 s each on 32 vCPUs (AMD EPYC, Intel Xeon).", "rev-vdW-DF2 single point of a molecule in VASP, after a rough start in RPBE (2 atoms): 34 s on 8 vCPUs (AMD EPYC).", "RPBE single point of a molecule in VASP, after a rough start in RPBE (2 atoms): 19 s on 8 vCPUs (AMD EPYC).", "HSE06-D3(BJ) single point of a molecule in VASP, after a rough start in RPBE (2 atoms): 26 s on 8 vCPUs (AMD EPYC)."]}